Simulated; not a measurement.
{"formula": "BaZr4(AsO4)6", "space_group": "R-3", "property": "refractive index and optical absorption", "method": {"name": "r²SCAN by independent particles, moved to HSE06's gap, without excitons, local fields, phonons or spin–orbit coupling", "program": "dft", "known_error": "In our tests on 54 crystals with direct gaps over 1.2 eV, it missed the refractive index measured below the gap by 3% on average, while Abbe numbers were about a quarter too high, and absorption near the edge was often only half the measured."}, "notes": ["The onsets share the error of HSE06's gap. In our tests on 19 crystals other than halides to which it gave over 6 eV, HSE06 missed the measured gap, mostly an edge of absorption, by 0.65 eV on average, and was usually too narrow.", "Coordinates of k are in the reciprocal axes of the conventional cell.", "The remaining notes are on the crystal's structure and ground state.", "The gap in r²SCAN is typically 20 to 30% too narrow, by our tests."], "structure": {"cell": {"a": 8.923, "c": 24.765}, "sites": [["Ba", "3a", 0, 0, 0], ["Zr", "6c", 0, 0, 0.1481], ["Zr", "6c", 0, 0, 0.3527], ["As", "18f", 0.0036, 0.2845, 0.7484], ["O", "18f", 0.0151, 0.1854, 0.0906], ["O", "18f", 0.0167, 0.8193, 0.1934], ["O", "18f", 0.0736, 0.2184, 0.3978], ["O", "18f", 0.0856, 0.2192, 0.6984]], "relaxed_in": "r²SCAN", "starting_structure": "a guess, made by putting other elements into another crystal's structure, and relaxing or resizing it with learned potentials"}, "values": {"refractive_index_at_long_wavelengths": 1.71, "electronic_permittivity": 2.92, "refractive_index_at_589_nm": 1.73, "refractive_index_at_589_nm_by_polarisation": {"across c": 1.72, "along c": 1.75}, "birefringence_at_long_wavelengths": 0.023, "birefringence_at_589_nm": 0.024, "abbe_number": 46, "onset_of_direct_absorption_at_1_per_μm_eV": 6.5, "onset_above_band_gap_eV": 0.03, "onset_of_direct_absorption_at_10_per_μm_eV": 6.87, "direct_absorption_at_589_nm_per_μm": 0, "efficiency_of_an_ideal_solar_cell_0.5_μm_thick_by_direct_absorption_percent": 0.0}, "ground_state": {"method": "r²SCAN", "program": "dft", "energy_above_hull_meV_per_atom": 0, "magnetic_order": "none"}, "notes_on_the_results": {"notes": ["Every transition is moved up by 1.25 eV, which makes the least direct gap 6.49 eV, as in HSE06. The band gap in HSE06 is 6.47 eV, and without phonons nothing is absorbed between the two.", "The transition across r²SCAN's least direct gap, at a point near k = (0.6, −0.38, 0.76), is weak: its Kane energy 2|p|²/m is 0.06 eV, as a mean over polarisations (0.02 across c and 0.14 along c). The first transition at that point whose mean Kane energy is 1 eV or more lies 0.75 eV higher.", "The polarisations' onsets lie close together: their spread, from where one reaches 1 per μm to where all do, is 0.03 eV.", "Up to 13 eV, the mean ε₂, smoothed by 0.1 eV, has peaks of 4.4 at 7.9 eV and 2.9 at 10.9 eV."]}, "run_times": {"this_property": ["HSE06 single point with band energies (35 atoms, 16 k-points, bands at 4 k-points): 56 s on 16 vCPUs (AMD EPYC).", "r²SCAN single point with independent-particle optics (35 atoms, 50 k-points, 287 bands, k·p interpolation between the k-points): 53 s on 16 vCPUs (AMD EPYC).", "r²SCAN single point with independent-particle optics (35 atoms, 50 k-points, 1 k-point for the optics, 96 empty bands): 17 s on 16 vCPUs (AMD EPYC).", "Together these used 34 vCPU-minutes."]}}